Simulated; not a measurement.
{"formula": "Pd2Pt3Ga8", "space_group": "Cmmm", "property": "optical response and colour of a metal", "method": {"name": "r²SCAN", "program": "dft", "known_error": "In our tests on 21 metals, its reflectance near 633 nm missed the measured one by 4 percentage points in the median, but by 19 to 28 in copper, TiN and AuAl₂, and in an earlier test by 38 in VN."}, "notes": ["The spectrum is that of independent particles, without local fields or spin–orbit coupling. The free electrons' damping isn't calculated, but taken as 0.1 eV. The transitions between bands are smeared by 0.1 eV, and their lifetimes, which would smooth peaks and dips, are left out.", "A reflectance is a flat surface's at normal incidence, and the colour is that of its mirror reflection in daylight. They and ε are means over polarisations. The film is free-standing and has that mean ε, and the sunlight is AM1.5G. The sphere is far smaller than the wavelength, and a value for a range is a mean over photon energy.", "The lowest plasmon is taken as the first energy at which ε₁ rises through zero with an ε₂ under 2, or under 5 if that zero is sharp. The strongest peak of energy loss can lie far higher. Over 8 eV ε₁ often grazes zero, so the plasmon can be many eV wide, and another zero could have counted. Its energy hasn't been tested against measurement."], "structure": {"cell": {"a": 8.436, "b": 11.965, "c": 4.262}, "sites": [["Pd", "4i", 0, 0.2467, 0], ["Pt", "2a", 0, 0, 0], ["Pt", "4h", 0.2474, 0, 0.5], ["Ga", "4j", 0, 0.1353, 0.5], ["Ga", "4j", 0, 0.3753, 0.5], ["Ga", "8p", 0.2366, 0.3723, 0]], "relaxed_in": "r²SCAN", "starting_structure": "a calculated one from the Alexandria database"}, "values": {"unscreened_plasma_energy_of_free_electrons_eV": 5.2, "least_unscreened_plasma_energy_over_polarisations_eV": 4.99, "polarisation_of_plasmon_and_onset": "none, as they are those of the mean ε", "lowest_plasmon_eV": 14.51, "interband_onset_eV": null, "reflectance_percent": {"450 nm": 50, "550 nm": 57, "633 nm": 63, "650 nm": 64}, "permittivity_at_633_nm": {"ε1": -8.5, "ε2": 16}, "interband_ε2": {"0.5 eV": 78, "0.75 eV": 55, "1 eV": 45, "1.25 eV": 30, "1.5 eV": 22, "2 eV": 15, "3 eV": 12, "5 eV": 6.0}, "plasmonic_quality_−ε1/ε2_at_633_nm": 0.54, "colour_CIELAB": {"L*": 80, "a*": 2, "b*": 7, "C*": 7}, "sunlight_absorbed_by_an_opaque_piece_percent": 34, "daylight_through_a_10_nm_film_percent": 29, "width_of_hyperbolic_range_eV": 0.0, "absorption_of_a_small_sphere_in_water_um2_per_um3": {"400 to 700 nm": 19, "700 to 1350 nm": 4.3}, "mean_interband_ε2_from_800_to_2500_nm": 43}, "ground_state": {"method": "r²SCAN", "program": "dft", "energy_above_hull_meV_per_atom": 101, "magnetic_order": "none"}, "notes_on_the_results": {"notes": ["The free electrons' plasma energy is 5.20 eV (5.0 along a, 5.1 along b and 5.5 along c). The mean ε₁ first rises through zero at 5.25 eV, but with an ε₂ of 6.0 that is too damped to count as a plasmon. The lowest zero that is sharp, or has little loss, is the plasmon at 14.51 eV.", "The mean ε₂ of the transitions between bands is already over 1 at 0.3 eV, the lowest energy that is looked at, so no onset is given. A clear window, in which it stays under 1 just above the plasmon, is looked for only where the plasmon lies under 5 eV.", "At 633 nm, depending on the polarisation, it reflects 62% along a, 59% along b and 68% along c, a contrast of 9 points.", "The absorption of a small sphere of it in water has no strong, clear peak between 0.5 and 5 eV, but rises to 73 μm² per μm³ by 5 eV. The sphere's plasmon needs ε₁ near −3.5 and a small ε₂.", "From 5.68 eV to 5.96 eV, ε₁ is negative for one polarisation and positive for another, and that is the widest of several such stretches. But to count as hyperbolic it has to be larger in size than ε₂ in both, and no such range is 0.05 eV wide. Within that stretch it comes nearest at 5.86 eV, where ε is −0.50 + 6.9i along a, −0.07 + 6.8i along b and 0.51 + 7.2i along c."]}, "run_times": {"this_property": ["r²SCAN single point with independent-particle optics (13 atoms, 250 k-points, 189 bands, k·p interpolation between the k-points): 5.6 min on 4 vCPUs (Intel Xeon)."]}}